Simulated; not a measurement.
{"formula": "LaCuZr2N4", "space_group": "Cmcm", "property": "band gap under pressure", "method": {"name": "r²SCAN, from cells of slightly less and more volume with the shape and atoms relaxed, at 0 K", "program": "dft", "known_error": "In our tests of r²SCAN on nine mostly stiff crystals without moments, the gap's dE/d ln V was on average 1.0 eV from the measured one and its dE/dP 7 meV per GPa, though a soft crystal's error per GPa can be many times that."}, "caution": "The crystal's structure or ground state is in some doubt; see the notes after the results.", "values": {"gap_slope_with_pressure_meV_per_GPa": -14.7, "gap_slope_with_log_volume_eV": 2.91, "least_direct_gap_slope_with_log_volume_eV": 2.0, "hydrostatic_bulk_modulus_GPa": 198}, "structure": {"cell": {"a": 3.328, "b": 11.035, "c": 11.243}, "sites": [["La", "4c", 0, 0.1023, 0.25], ["Cu", "4c", 0, 0.838, 0.25], ["Zr", "8f", 0, 0.3655, 0.0555], ["N", "4a", 0, 0, 0], ["N", "4c", 0, 0.4424, 0.25], ["N", "8f", 0, 0.264, 0.6066]], "relaxed_in": "r²SCAN", "starting_structure": "a calculated one from the Alexandria database"}, "ground_state": {"method": "r²SCAN", "program": "dft", "energy_above_hull_meV_per_atom": 0, "band_gap_eV": 0.33, "magnetic_order": "none"}, "notes_on_the_results": {"notes": ["With 1% less and more volume (steps of 0.01 in ln V), and the shape and atoms relaxed, the pressure changes by +2.02 and −1.93 GPa, which is a bulk modulus of 198 GPa. Each 1% of volume changes a by 0.32%, b by 0.30% and c by 0.38%.", "The r²SCAN gap changes by −29 meV when squeezed and by +29 meV when stretched, so dE/d ln V is 2.91 eV and dE/dP is −14.7 meV per GPa.", "The least direct gap changes by −20 meV when squeezed and by +20 meV when stretched, so its dE/d ln V is 2.00 eV and its dE/dP is −10.1 meV per GPa.", "The remaining notes are on the crystal's structure and ground state.", "In r²SCAN, a gap as narrow as this crystal's is often half the real one, or less."]}, "run_times": {"this_property": ["r²SCAN relaxation in a fixed cell, 6 runs (16 atoms, 192 k-points): from 6 s (1 step) to 22 s (2 steps) on 16 vCPUs, summing to 69 s.", "r²SCAN single point with band energies, 3 runs (16 atoms, bands at 29 k-points): from 36 s (108 k-points) to 41 s (180 k-points) on 4 vCPUs (Intel Xeon), summing to 2.0 min.", "Together these used 26 vCPU-minutes."]}}